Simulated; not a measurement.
{"formula": "Ni5RuGa6", "space_group": "Cmmm", "property": "optical response and colour of a metal", "method": {"name": "r²SCAN", "program": "dft", "known_error": "In our tests on 21 metals, its reflectance near 633 nm missed the measured one by 4 percentage points in the median, but by 19 to 28 in copper, TiN and AuAl₂, and in an earlier test by 38 in VN."}, "notes": ["The spectrum is that of independent particles, without local fields or spin–orbit coupling. The free electrons' damping isn't calculated, but taken as 0.1 eV. The transitions between bands are smeared by 0.1 eV, and their lifetimes, which would smooth peaks and dips, are left out.", "A reflectance is a flat surface's at normal incidence, and the colour is that of its mirror reflection in daylight. They and ε are means over polarisations. The film is free-standing and has that mean ε, and the sunlight is AM1.5G. The sphere is far smaller than the wavelength, and a value for a range is a mean over photon energy.", "The lowest plasmon is taken as the first energy at which ε₁ rises through zero with an ε₂ under 2, or under 5 if that zero is sharp. The strongest peak of energy loss can lie far higher. Over 8 eV ε₁ often grazes zero, so the plasmon can be many eV wide, and another zero could have counted. Its energy hasn't been tested against measurement."], "values": {"unscreened_plasma_energy_of_free_electrons_eV": 4.88, "least_unscreened_plasma_energy_over_polarisations_eV": 4.45, "polarisation_of_plasmon_and_onset": "along a", "lowest_plasmon_eV": 18.76, "interband_onset_eV": null, "reflectance_percent": {"450 nm": 42, "550 nm": 44, "633 nm": 50, "650 nm": 50}, "permittivity_at_633_nm": {"ε1": -1.9, "ε2": 13}, "interband_ε2": {"0.5 eV": 92, "0.75 eV": 40, "1 eV": 21, "1.25 eV": 13, "1.5 eV": 12, "2 eV": 12, "3 eV": 9.4, "5 eV": 12}, "plasmonic_quality_−ε1/ε2_at_633_nm": 0.15, "colour_CIELAB": {"L*": 73, "a*": 4, "b*": 4, "C*": 6}, "sunlight_absorbed_by_an_opaque_piece_percent": 41, "daylight_through_a_10_nm_film_percent": 37, "width_of_hyperbolic_range_eV": 0.0, "absorption_of_a_small_sphere_in_water_um2_per_um3": {"400 to 700 nm": 21, "700 to 1350 nm": 7.6}, "mean_interband_ε2_from_800_to_2500_nm": 30}, "structure": {"cell": {"a": 4.145, "b": 12.492, "c": 5.672}, "sites": [["Ni", "2a", 0, 0, 0], ["Ni", "4i", 0, 0.3307, 0], ["Ni", "4j", 0, 0.3365, 0.5], ["Ru", "2d", 0, 0, 0.5], ["Ga", "4l", 0, 0.5, 0.2398], ["Ga", "8n", 0, 0.1697, 0.2482]], "relaxed_in": "r²SCAN", "starting_structure": "a calculated one from the Alexandria database"}, "ground_state": {"method": "r²SCAN", "program": "dft", "energy_above_hull_meV_per_atom": 55, "magnetic_order": "none"}, "notes_on_the_results": {"notes": ["The free electrons' plasma energy is 4.88 eV (5.5 along a, 4.5 along b and 4.6 along c). The plasmon is given for light polarised along a, where the crystal conducts best. That polarisation's ε₁ first rises through zero at 2.36 eV, but with an ε₂ of 11 that is too damped to count as a plasmon. The lowest zero that is sharp, or has little loss, is the plasmon at 18.76 eV.", "Up to 8 eV, the mean ε₂ of the transitions between bands has a local peak of 16 at 6.2 eV. For light polarised along a, the ε₂ of the transitions between bands is already over 1 at 0.3 eV, the lowest energy that is looked at, so no onset is given. A clear window, in which it stays under 1 just above the plasmon, is looked for only where the plasmon lies under 5 eV.", "At 633 nm, by axis, ε is −2.9 + 14i along a, −3.6 + 13i along b and 0.89 + 12i along c. Depending on the polarisation, it reflects 52% along a, 53% along b and 44% along c, a contrast of 9 points.", "Between 0.5 and 5 eV, a small sphere of it in water absorbs with its most prominent peak at 3.44 eV, where its cross-section for each volume is 31 μm² per μm³ and ε is 1.8 + 8.3i for the polarisation that absorbs most. The sphere's plasmon needs ε₁ near −3.5 and a small ε₂.", "From 1.87 eV to 2.35 eV, ε₁ is negative for one polarisation and positive for another, and that is the widest of several such stretches. But to count as hyperbolic it has to be larger in size than ε₂ in both, and no such range is 0.05 eV wide. Within that stretch it comes nearest at 2.24 eV, where ε is −1.2 + 11i along a, −1.2 + 9.5i along b and 1.6 + 12i along c."]}, "run_times": {"this_property": ["r²SCAN single point with independent-particle optics (12 atoms, 432 k-points, 216-point k-mesh for the optics, 172 bands, k·p interpolation between the k-points): 5.9 min on 4 vCPUs (Intel Xeon)."]}}